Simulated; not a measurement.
{"formula": "Pd5AuGa6", "space_group": "Cmmm", "property": "relaxed structure and formation energy", "method": {"name": "r²SCAN", "program": "dft", "known_error": "On alloys and other crystals with few anions or none in our tests, it missed measured formation enthalpies by 0.05 eV per atom and volumes by 1.5% on average. Its competing phases and elements may have used any of our builds. Put on one zero, their energies agreed within 0.13 meV per atom in nine of ten, but about one magnetic run in fifty ended in another state."}, "notes": ["The values with spin–orbit coupling rest on a further run, with no atom moved. All the others leave it out.", "The hull is built from a list of measured and predicted phases of these elements, in the same method. Most of those were relaxed by a learned potential and then loosely by DFT, which in a few left the potential's cell as it was.", "In our tests the cohesive energies of 22 transition metals missed by 0.4 eV per atom on average, and a compound carries its elements' errors in proportion.", "The states at the Fermi level are averaged over about 0.1 eV.", "A label such as Pd1 counts that element's sites, in the structure's order.", "The formation energy is relative to fcc Pd (ferromagnetic in r²SCAN, unlike the real metal; the moments lower that metal by about 10 meV per Pd atom), fcc Au and α-Ga.", "Our list of phases has no other structure of this formula, so none was compared."], "structure": {"cell": {"a": 4.376, "b": 13.254, "c": 6.177}, "sites": [["Pd", "2a", 0, 0, 0], ["Pd", "4i", 0, 0.3388, 0], ["Pd", "4j", 0, 0.3304, 0.5], ["Au", "2d", 0, 0, 0.5], ["Ga", "4l", 0, 0.5, 0.2461], ["Ga", "8n", 0, 0.1708, 0.2442]], "relaxed_in": "r²SCAN", "before_relaxation": {"source": "a calculated one from the Alexandria database", "space_group": "C2/m", "cell": {"a": 4.412, "b": 13.408, "c": 6.27, "beta": 90.79}, "sites": [["Pd", "2a", 0, 0, 0], ["Pd", "4g", 0, 0.3396, 0], ["Pd", "4h", 0, 0.3304, 0.5], ["Au", "2c", 0, 0, 0.5], ["Ga", "4i", 0.4999, 0, 0.2468], ["Ga", "8j", 0.0007, 0.1712, 0.2438]]}}, "values": {"formation_energy_eV_per_atom": -0.468, "energy_above_hull_meV_per_atom": 115, "cohesive_energy_eV_per_atom": 3.88, "band_gap_eV": 0.0, "states_at_fermi_level_per_eV_per_atom": 0.29, "unenhanced_sommerfeld_coefficient_mJ_per_K2_per_mol_of_atoms": 0.69, "density_g_per_cm3": 10.64, "volume_Å3_per_atom": 14.93, "magnetic_order": "none", "formation_energy_with_spin_orbit_eV_per_atom": -0.467, "band_gap_with_spin_orbit_eV": 0.0, "states_at_fermi_level_with_spin_orbit_per_eV_per_atom": 0.29, "dimensions_of_bonding": 3, "is_polar": false, "nearest_neighbours_Å": {"Pd–Ga": 2.62, "Au–Ga": 2.69}, "neighbours": {"Pd1": "8 Ga (4 at 2.66 and 4 at 2.72 Å), 4 Pd at 3.06 Å and 2 Au at 3.09 Å", "Pd2": "8 Ga (2 at 2.62, 4 at 2.66 and 2 at 2.69 Å) and 4 Pd (2 at 3.06 and 2 at 3.09 Å)", "Pd3": "8 Ga (2 at 2.64, 4 at 2.70 and 2 at 2.74 Å), 4 Pd (2 at 3.05 and 2 at 3.09 Å) and 2 Au at 3.14 Å", "Au": "8 Ga (4 at 2.69 and 4 at 2.76 Å) and 6 Pd (2 at 3.09 and 4 at 3.14 Å)", "Ga1": "6 Pd (2 at 2.62, 2 at 2.66 and 2 at 2.74 Å), 2 Au at 2.69 Å and 6 Ga (1 at 3.04, 1 at 3.14 and 4 at 3.15 Å)", "Ga2": "7 Pd at 2.64 to 2.72 Å, 1 Au at 2.76 Å and 6 Ga at 3.02 to 3.16 Å"}, "lowest_mixture_of_other_formulas": [{"formula": "PdGa", "space_group": "P2_13", "share_of_atoms": 0.833, "formation_energy_eV_per_atom": -0.656, "structure_is_from": "the Materials Project"}, {"formula": "AuGa", "space_group": "Pnma", "share_of_atoms": 0.167, "formation_energy_eV_per_atom": -0.219, "structure_is_from": "the Materials Project"}], "energy_above_that_mixture_meV_per_atom": 115}, "notes_on_the_results": {"notes": ["DFT reaches this structure both by itself and after a learned potential has taken the relaxation's first steps. No distortion of lower symmetry was looked for, except any that an order of spins or orbitals brings, so the crystal may be unstable against one.", "The crystal's relaxation began in space group C2/m with 12 atoms in the primitive cell, and ended within 0.03 Å of the higher symmetry of space group Cmmm.", "No lower state came from starting with parallel spins."]}, "run_times": {"relaxation_and_ground_state": ["The learned potential PET-MAD, first guess at the structure, which DFT may not use (12 atoms): 12 s on 4 vCPUs (AMD EPYC).", "r²SCAN single point, 6 runs (12 atoms): from 10 s (200 k-points, light settings) to 25 s (480 k-points) on 4 vCPUs (AMD EPYC), summing to 91 s.", "r²SCAN relaxation, 4 runs (12 atoms): from 7 s (216 k-points, 2 steps) to 44 s (216 k-points, 11 steps) on 16 vCPUs (Intel Xeon), summing to 1.8 min.", "r²SCAN single point with band energies (12 atoms, 270 k-points, bands at 204 k-points): 18 s on 16 vCPUs (Intel Xeon).", "r²SCAN single point with density of states (12 atoms, 144 k-points, 1,152-point k-mesh for the density of states): 19 s on 16 vCPUs (Intel Xeon).", "r²SCAN+SOC single point with density of states (12 atoms, 144 k-points, 1,152-point k-mesh for the density of states): 35 s on 16 vCPUs (Intel Xeon).", "Together these used 54 vCPU-minutes."]}}